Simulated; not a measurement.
{"formula": "LaCrSeO6", "space_group": "P-31c", "property": "relaxed structure and formation energy", "method": {"name": "r²SCAN+U (U = 1 eV on Cr)", "program": "dft", "known_error": "On oxides and halides with a U in our tests, it missed measured formation enthalpies by 0.03 eV per atom and volumes by 1% on average. Its competing phases and elements may have used any of our builds. Put on one zero, their energies agreed within 0.13 meV per atom in nine of ten, but about one magnetic run in fifty ended in another state."}, "notes": ["A learned potential took the relaxation's first steps, and DFT finished it. No distortion of lower symmetry was looked for, except any that an order of spins or orbitals brings, so the crystal may be unstable against one.", "The hull is built from a list of measured and predicted phases of these elements, in the same method. Most of those were relaxed by a learned potential and then loosely by DFT, which in a few left the potential's cell as it was.", "The energies of the metals with a U, and of O₂, F₂ and Cl₂, each have a shift that is fitted to measured formation enthalpies.", "Our list of phases has no other structure of this formula, so none was compared.", "Its gap is called direct or indirect in the zone of the magnetic cell, which is twice as large as the crystal's primitive cell and folds its bands.", "In our tests on oxides, the gap in r²SCAN with a U missed measured ones by 0.5 eV on average, and was about as often too wide as too narrow.", "r²SCAN+U can choose the wrong magnetic order, or give one to a crystal that really has none."], "values": {"formation_energy_eV_per_atom": -2.165, "energy_above_hull_meV_per_atom": 52, "band_gap_eV": 2.53, "gap_is_direct": false, "least_direct_gap_eV": 2.57, "density_g_per_cm3": 5.39, "volume_Å3_per_atom": 12.53, "magnetic_order": "antiferromagnetic", "kind_of_order_is_decided_in_this_method": true, "net_moment_μB_per_formula_unit": 0.0, "dimensions_of_bonding": 3, "is_polar": false, "nearest_neighbours_Å": {"Se–O": 1.81, "Cr–O": 1.97, "La–O": 2.44}, "neighbours": {"La": "6 O at 2.44 Å [LaO₆ octahedron, angles 84 to 96°]", "Cr": "6 O at 1.97 Å [CrO₆ octahedron, angles 76 to 96°]", "Se": "6 O at 1.81 Å [SeO₆ octahedron, angles 84 to 96°]", "O": "1 Se at 1.81 Å, 1 Cr at 1.97 Å (Se–O–Cr 100°) and 1 La at 2.44 Å"}, "shortest_distances_of_other_pairs_Å": {"La–Cr": 3.88}, "lowest_mixture_of_other_formulas": [{"formula": "La2(SeO3)3", "space_group": "Pnma", "share_of_atoms": 0.518, "formation_energy_eV_per_atom": -2.139, "structure_is_from": "the Materials Project"}, {"formula": "La2Cr3O12", "space_group": "Fddd", "share_of_atoms": 0.315, "formation_energy_eV_per_atom": -2.417, "structure_is_by_analogy": true}, {"formula": "CrO2", "space_group": "P4_2/mnm", "share_of_atoms": 0.167, "formation_energy_eV_per_atom": -2.077, "structure_is_from": "the Materials Project"}], "energy_above_that_mixture_meV_per_atom": 52}, "structure": {"cell": {"a": 5.02, "c": 10.336}, "sites": [["La", "2b", 0, 0, 0], ["Cr", "2c", "1/3", "2/3", 0.25], ["Se", "2d", "2/3", "1/3", 0.25], ["O", "12i", 0.0247, 0.3871, 0.6498]], "relaxed_in": "r²SCAN+U (U = 1 eV on Cr)", "before_relaxation": {"source": "a calculated one from the Open Quantum Materials Database", "space_group": "P-31c", "cell": {"a": 5.051, "c": 10.178}, "sites": [["La", "2b", 0, 0, 0], ["Cr", "2c", "1/3", "2/3", 0.25], ["Se", "2d", "2/3", "1/3", 0.25], ["O", "12i", 0.0248, 0.3869, 0.6471]]}}, "notes_on_the_results": {"notes": ["Through its 6 O, La shares corners with 6 Cr and 6 Se. Through its 6 O, Cr shares edges with 3 Se, and corners with 6 La. Through its 6 O, Se shares edges with 3 Cr, and corners with 6 La.", "The formation energy is relative to double hcp La, Cr's fitted energy, trigonal Se and O₂'s fitted energy.", "Occupations of the d shells' natural orbitals, out of 1 for each spin, with U = 1 eV on Cr: Cr, majority 0.97 × 3, 0.31 × 2 and minority 0.24 × 2, 0.10 × 2, 0.07."]}, "run_times": {"relaxation_and_ground_state": ["The learned potential PET-OMat, first guess at the structure, which DFT may not use (18 atoms): 11 s on 4 vCPUs (AMD EPYC).", "r²SCAN+U single point, 6 runs (18 atoms): from 8 s (48 k-points, light settings) to 15 s (96 k-points, spin-polarised, light settings) on 4 vCPUs (AMD EPYC), summing to 76 s.", "r²SCAN+U single point, 6 runs (spin-polarised): from 9 s (36 atoms, 24 k-points, light settings) to 50 s (36 atoms, 128 k-points) on 16 vCPUs (AMD EPYC), summing to 1.8 min.", "r²SCAN+U relaxation (18 atoms, 48 k-points, spin-polarised, 6 steps): 10 s on 16 vCPUs (AMD EPYC).", "r²SCAN+U single point with band energies, 2 runs (36 atoms, 128 k-points, spin-polarised): 39 s (bands at 21 k-points) and 71 s (bands at 64 k-points) on 16 vCPUs (AMD EPYC).", "Together these used 67 vCPU-minutes."]}}